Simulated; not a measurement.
{"material": "amorphous SiO₂/largely crystalline HfO₂ with an oxide layer of 75% Ta and 25% B", "family": "dipole layers between amorphous silica and largely crystalline hafnia", "design": {"dopant": "Ta", "codopant": "B", "share": 25}, "added_cations_1e14_per_cm2": {"B": 1.81, "Ta": 5.44}, "method": "Learned potentials made this structure. NEP89 quenched the two films, and PET-MAD relaxed them, and then, with every mass set to 25 u, melted the middle of the stack at 5000 K, held it at 3200 K for 4.5 ps, cooled it to 1400 K in 9 ps and then to 100 K, and relaxed it. r²SCAN at 500 eV (PAW, Γ point, dipole correction) then relaxed it for up to 12 steps, towards 0.12 eV/Å. Atoms tagged 0 stayed where the potentials put them, and those tagged 2 moved as one body. The undoped stacks' and crystalline oxides' values were calculated beforehand in the DFT code, with the same PAW files. A threshold shift is the vacuum step of a blank, which is the same stack with a layer of HfO₂, less this stack's.", "check_against_measurements": "This method missed its check: for six elements, differences between mean shifts were 0.32 V off, where 0.25 was allowed and predicting no change gives 0.44. That supports a large change's direction, and not its size. The other quantities are unchecked.", "limits": "There is no silicon channel, gate metal or fixed charge, and the layer was put at the interface by hand. The potentials have no explicit long-range electrostatics. PET-MAD's energies favour large dipoles more than r²SCAN's do, so it probably exaggerates differences between layers. The slab's free faces can set its gap. The melt's height is fixed by an assumed volume for each oxide, which the added thickness mostly repeats.", "note": "This is one small glass. Its step scatters from glass to glass by 0.6 to 1.2 V, depending on the layer, so only the mean of many is a prediction. A state's shares are as the DFT code divides it among the atoms, and another division would give other shares.", "zero_of_the_shifts": "The blank only adds HfO₂ to HfO₂, which should shift nothing, yet its vacuum step lies 0.26 ± 0.05 V from that of the stack with no layer, for an unknown cause. So the zero of these shifts is unsure by about that much, and those from the blank were mostly more negative than the measured ones. This layer's mean shift is negative from the blank and positive from the stack with no layer, so the calculation doesn't show which way it moves a threshold.", "threshold_shift_of_all_cells_V": {"mean": -0.189, "standard_error": 0.071, "cells": 127, "mean_from_the_stack_with_no_layer": 0.075}, "r2SCAN": {"vacuum_step_hafnia_less_silica_eV": -0.181, "slab_gap_eV": 3.434, "highest_filled_state_shares": {"O": 0.95, "Si": 0.0, "Hf": 0.04, "Ta": 0.01, "B": 0.0}, "lowest_empty_state_shares": {"O": 0.34, "Si": 0.01, "Hf": 0.02, "Ta": 0.61, "B": 0.02}, "threshold_shift_V": -1.378, "largest_force_left_eV_per_angstrom": 0.056, "dopants": {"B": {"effective_coordination_number": 2.96, "oxygen_bond_angstrom": 1.374, "share_of_its_oxygens_on_Si": 0.17, "share_of_its_oxygens_on_Hf": 0.5}, "Ta": {"effective_coordination_number": 4.57, "oxygen_bond_angstrom": 1.909, "share_of_its_oxygens_on_Si": 0.28, "share_of_its_oxygens_on_Hf": 0.48}}, "Si_O_Si_bridges": 44, "oxygens_on_one_Si": 8, "O_O_bonds": 0}, "structure_from_the_learned_potentials": {"cell_angstrom": [10.5, 10.5, 29.0], "elements": "O O Si O O O O Si Si O O Si O O O Si O O Si Si Si O O Si O O O Si O O Si Si O O O O O Si Si O O O Si Si O O Si O O Si O O O O O O O O O Si O Si Si O O O O Si Si O O Si O Hf O Hf O Hf Hf O O Hf Hf O O O O Hf O O O O O O O Hf O Hf O Hf O Hf O O Hf O O Hf O O O Hf O Hf O O O O O Hf O O O Hf O O O O Hf Hf O Hf Hf Hf O O O Hf O O O O O Hf O Ta O O O O Ta B Ta O O O Ta O O Ta O O O B O O Ta O O O", "tags": "01110100010100111001001000001100110001001010111011101010000110101111011111221112112122221122211211111212211122222222111112111212122112122221122211111111111111111111111111", "positions_angstrom": [[2.293, 9.936, 7.009], [7.721, 0.487, 9.845], [4.464, 7.014, 11.411], [3.584, 5.798, 10.707], [10.026, 10.475, 7.215], [9.56, 7.165, 11.794], [7.614, 9.796, 5.906], [3.198, 8.731, 6.415], [0.568, 2.601, 8.482], [2.262, 10.083, 17.62], [9.346, 1.275, 5.118], [4.63, 9.93, 11.79], [1.461, 1.271, 8.49], [9.196, 4.045, 5.249], [3.699, 0.334, 12.784], [6.5, 5.974, 9.602], [9.06, 4.619, 12.274], [6.15, 9.936, 8.061], [1.002, 10.329, 7.909], [8.741, 3.17, 12.871], [3.392, 6.002, 7.291], [3.493, 7.612, 7.568], [7.277, 6.31, 12.87], [0.441, 7.893, 5.615], [5.853, 1.203, 6.1], [0.282, 7.858, 7.256], [1.754, 5.787, 7.358], [6.083, 5.442, 6.557], [7.992, 5.908, 10.211], [5.162, 0.217, 10.465], [0.398, 6.431, 8.067], [9.341, 2.633, 6.038], [5.786, 4.572, 10.016], [3.75, 3.033, 10.328], [2.081, 8.043, 5.343], [0.166, 2.857, 6.94], [4.703, 9.292, 5.933], [4.175, 4.517, 9.842], [6.062, 10.117, 6.445], [10.09, 9.16, 5.034], [2.347, 2.675, 12.433], [6.029, 2.026, 8.56], [3.01, 1.621, 13.506], [9.2, 10.286, 5.809], [0.895, 9.46, 9.24], [1.33, 3.338, 9.774], [0.921, 10.158, 10.696], [9.614, 5.577, 7.471], [10.027, 0.369, 11.041], [2.312, 2.446, 10.799], [9.627, 2.276, 9.237], [6.267, 6.156, 8.0], [4.334, 2.334, 14.242], [4.55, 5.86, 6.09], [2.068, 0.814, 10.819], [10.116, 6.56, 5.103], [7.469, 5.895, 5.784], [5.995, 3.833, 6.561], [8.076, 2.392, 7.018], [6.223, 0.544, 9.263], [3.863, 8.548, 11.394], [9.087, 5.544, 5.894], [8.947, 1.373, 10.391], [3.85, 4.76, 8.261], [1.052, 8.811, 11.559], [8.025, 7.159, 18.149], [5.756, 7.166, 10.416], [0.588, 7.268, 11.263], [6.465, 2.39, 7.043], [8.374, 2.218, 11.639], [0.587, 6.664, 9.696], [8.427, 6.019, 11.789], [6.441, 4.5, 20.227], [8.041, 0.638, 19.809], [4.645, 0.523, 21.957], [8.137, 1.785, 23.536], [10.439, 6.152, 14.934], [4.558, 5.843, 19.795], [3.365, 5.112, 16.696], [6.383, 2.936, 23.965], [10.496, 5.666, 18.158], [6.556, 3.449, 18.446], [9.883, 4.37, 22.434], [9.835, 10.057, 20.247], [4.644, 5.773, 21.951], [9.89, 0.494, 23.91], [1.134, 0.528, 21.952], [4.639, 7.032, 23.533], [3.432, 2.043, 19.112], [8.149, 4.658, 18.081], [9.893, 8.185, 23.963], [8.14, 8.501, 22.15], [4.642, 8.5, 22.144], [8.682, 2.242, 18.819], [9.903, 4.08, 16.301], [4.638, 1.785, 23.536], [4.83, 4.504, 18.119], [6.366, 8.408, 18.774], [0.589, 1.892, 16.692], [10.185, 3.556, 18.41], [6.368, 9.842, 20.37], [1.135, 1.785, 23.535], [1.483, 6.59, 12.474], [1.134, 3.252, 22.143], [1.136, 7.036, 23.53], [1.326, 8.934, 14.848], [6.263, 1.773, 19.53], [1.277, 6.297, 19.825], [6.394, 0.494, 23.908], [4.637, 3.247, 22.141], [2.886, 5.743, 23.895], [9.89, 9.622, 22.436], [8.133, 5.778, 21.952], [2.886, 4.366, 22.431], [8.134, 3.251, 22.145], [1.128, 5.776, 21.95], [6.265, 2.536, 16.561], [2.831, 4.801, 20.328], [7.909, 9.729, 18.394], [9.611, 8.507, 18.564], [6.423, 7.031, 20.186], [2.887, 8.183, 23.961], [2.2, 4.058, 15.316], [4.622, 0.6, 19.827], [9.643, 0.081, 15.196], [6.388, 5.743, 23.909], [9.869, 4.464, 20.262], [6.387, 8.184, 23.966], [3.139, 8.403, 18.44], [6.393, 9.618, 22.439], [8.145, 0.527, 21.954], [1.181, 0.107, 19.402], [8.212, 5.885, 19.856], [6.386, 4.37, 22.435], [1.128, 8.31, 19.101], [9.885, 2.937, 23.963], [2.887, 0.494, 23.903], [8.139, 7.033, 23.537], [2.886, 2.934, 23.961], [4.866, 7.212, 18.102], [2.926, 9.936, 20.242], [1.139, 8.502, 22.139], [9.884, 5.744, 23.905], [2.89, 9.618, 22.436], [10.045, 2.789, 13.734], [6.104, 6.509, 14.397], [5.907, 9.547, 12.744], [2.802, 6.621, 15.319], [5.084, 5.333, 15.4], [4.812, 9.73, 18.38], [0.663, 3.062, 15.26], [2.296, 2.716, 18.806], [9.262, 6.086, 16.589], [9.732, 7.174, 20.182], [7.393, 3.05, 13.847], [6.275, 0.248, 14.75], [1.383, 7.141, 14.342], [1.855, 1.307, 14.616], [4.764, 6.647, 12.952], [6.096, 2.096, 14.825], [9.962, 7.833, 16.7], [6.016, 8.39, 14.842], [2.506, 6.389, 17.958], [6.068, 9.527, 14.098], [10.367, 10.279, 17.804], [7.684, 6.164, 15.529], [0.67, 10.442, 16.014], [3.161, 7.315, 20.192], [1.078, 2.168, 19.329], [2.059, 3.744, 17.952]]}, "structure_after_r2SCAN": {"cell_angstrom": [10.5, 10.5, 29.0], "elements": "O O Si O O O O Si Si O O Si O O O Si O O Si Si Si O O Si O O O Si O O Si Si O O O O O Si Si O O O Si Si O O Si O O Si O O O O O O O O O Si O Si Si O O O O Si Si O O Si O Hf O Hf O Hf Hf O O Hf Hf O O O O Hf O O O O O O O Hf O Hf O Hf O Hf O O Hf O O Hf O O O Hf O Hf O O O O O Hf O O O Hf O O O O Hf Hf O Hf Hf Hf O O O Hf O O O O O Hf O Ta O O O O Ta B Ta O O O Ta O O Ta O O O B O O Ta O O O", "tags": "01110100010100111001001000001100110001001010111011101010000110101111011111221112112122221122211211111212211122222222111112111212122112122221122211111111111111111111111111", "positions_angstrom": [[2.293, 9.936, 7.009], [7.755, 0.454, 9.779], [4.471, 7.064, 11.312], [3.625, 5.815, 10.639], [10.026, 10.475, 7.215], [9.601, 7.183, 11.752], [7.614, 9.796, 5.906], [3.198, 8.731, 6.415], [0.568, 2.601, 8.482], [2.346, 10.151, 17.272], [9.346, 1.275, 5.118], [4.655, 9.922, 11.709], [1.461, 1.271, 8.49], [9.196, 4.045, 5.249], [3.75, 0.338, 12.7], [6.536, 5.996, 9.584], [9.149, 4.621, 12.093], [6.15, 9.936, 8.061], [1.002, 10.329, 7.909], [8.803, 3.193, 12.73], [3.392, 6.002, 7.291], [3.493, 7.612, 7.568], [7.252, 6.242, 12.646], [0.441, 7.893, 5.615], [5.853, 1.203, 6.1], [0.282, 7.858, 7.256], [1.754, 5.787, 7.358], [6.083, 5.442, 6.557], [8.061, 5.959, 10.085], [5.175, 0.258, 10.42], [0.398, 6.431, 8.067], [9.341, 2.633, 6.038], [5.832, 4.591, 10.015], [3.791, 3.022, 10.246], [2.081, 8.043, 5.343], [0.166, 2.857, 6.94], [4.703, 9.292, 5.933], [4.222, 4.52, 9.823], [6.062, 10.117, 6.445], [10.09, 9.16, 5.034], [2.434, 2.732, 12.351], [6.029, 2.026, 8.56], [3.123, 1.665, 13.39], [9.2, 10.286, 5.809], [0.898, 9.473, 9.243], [1.35, 3.358, 9.737], [0.925, 10.188, 10.697], [9.614, 5.577, 7.471], [10.033, 0.405, 11.026], [2.349, 2.466, 10.738], [9.628, 2.293, 9.217], [6.267, 6.156, 8.0], [4.452, 2.374, 14.072], [4.55, 5.86, 6.09], [2.075, 0.84, 10.797], [10.116, 6.56, 5.103], [7.469, 5.895, 5.784], [5.995, 3.833, 6.561], [8.076, 2.392, 7.018], [6.244, 0.549, 9.244], [3.845, 8.585, 11.246], [9.087, 5.544, 5.894], [8.941, 1.371, 10.35], [3.85, 4.76, 8.261], [1.048, 8.844, 11.562], [8.153, 7.215, 17.792], [5.787, 7.205, 10.35], [0.622, 7.298, 11.213], [6.465, 2.39, 7.043], [8.304, 2.238, 11.541], [0.601, 6.68, 9.665], [8.491, 6.02, 11.665], [6.549, 4.557, 19.891], [8.111, 0.672, 19.452], [4.736, 0.556, 21.584], [8.228, 1.818, 23.163], [10.63, 6.222, 14.697], [4.644, 5.897, 19.436], [3.464, 5.114, 16.415], [6.474, 2.969, 23.592], [10.605, 5.698, 17.83], [6.67, 3.492, 18.167], [9.974, 4.403, 22.06], [9.919, 10.105, 19.894], [4.736, 5.806, 21.578], [9.981, 0.527, 23.537], [1.225, 0.561, 21.579], [4.73, 7.065, 23.16], [3.51, 2.062, 18.762], [8.239, 4.716, 17.737], [9.984, 8.218, 23.59], [8.232, 8.534, 21.777], [4.733, 8.532, 21.771], [8.72, 2.293, 18.452], [9.976, 4.16, 15.958], [4.729, 1.818, 23.163], [4.936, 4.534, 17.811], [6.455, 8.446, 18.379], [0.59, 1.978, 16.407], [10.236, 3.579, 18.062], [6.457, 9.867, 19.988], [1.226, 1.818, 23.162], [1.61, 6.586, 12.295], [1.225, 3.285, 21.77], [1.228, 7.069, 23.157], [1.508, 9.004, 14.611], [6.351, 1.823, 19.252], [1.388, 6.375, 19.492], [6.485, 0.527, 23.534], [4.728, 3.28, 21.768], [2.978, 5.776, 23.522], [9.981, 9.655, 22.063], [8.224, 5.811, 21.58], [2.977, 4.399, 22.058], [8.226, 3.284, 21.772], [1.22, 5.809, 21.577], [6.307, 2.466, 16.386], [2.918, 4.848, 19.95], [7.992, 9.785, 18.023], [9.709, 8.584, 18.236], [6.514, 7.08, 19.795], [2.978, 8.216, 23.588], [2.289, 4.16, 14.957], [4.716, 0.633, 19.467], [9.766, 0.103, 14.836], [6.479, 5.776, 23.536], [9.925, 4.478, 19.9], [6.478, 8.217, 23.593], [3.225, 8.454, 18.055], [6.484, 9.651, 22.066], [8.236, 0.56, 21.581], [1.277, 0.168, 19.089], [8.316, 5.943, 19.503], [6.477, 4.402, 22.062], [1.23, 8.38, 18.752], [9.976, 2.97, 23.59], [2.978, 0.526, 23.53], [8.23, 7.066, 23.164], [2.977, 2.967, 23.588], [4.955, 7.248, 17.707], [3.028, 9.978, 19.877], [1.231, 8.535, 21.766], [9.975, 5.777, 23.532], [2.982, 9.651, 22.063], [10.166, 2.756, 13.453], [6.172, 6.509, 14.218], [5.937, 9.472, 12.606], [3.02, 6.722, 15.118], [5.225, 5.225, 15.134], [4.904, 9.774, 18.005], [0.762, 3.139, 14.975], [2.386, 2.751, 18.444], [9.395, 6.166, 16.294], [9.838, 7.221, 19.832], [7.523, 3.14, 13.769], [6.408, 0.259, 14.524], [1.581, 7.216, 14.145], [1.962, 1.35, 14.47], [4.764, 6.751, 12.854], [6.212, 2.101, 14.642], [10.115, 7.921, 16.389], [6.121, 8.396, 14.729], [2.604, 6.397, 17.662], [6.161, 9.51, 13.957], [10.443, 10.375, 17.502], [7.815, 6.219, 15.234], [0.756, 10.508, 15.727], [3.272, 7.388, 19.828], [1.163, 2.235, 18.976], [2.185, 3.754, 17.551]]}, "run_times": ["melt and quench of 2 cells with the learned potential PET-MAD, 64 runs (170 atoms): 2,229 to 7,857 s each on 4 vCPUs (AMD EPYC, Intel Xeon).", "r²SCAN relaxation, 128 runs (170 atoms): 117 to 1,176 s each on 16 vCPUs (AMD EPYC, Intel Xeon).", "HSE06 single point, 4 runs (170 atoms): 427 to 1,407 s each on 16 vCPUs (AMD EPYC, Intel Xeon)."]}